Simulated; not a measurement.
{"formula": "BaSnTeO6", "space_group": "P312", "property": "Bader charges", "method": {"name": "r²SCAN, with Bader's analysis of the density", "program": "our DFT code", "known_error": "In our tests on over 100 crystals, our DFT code's and VASP's mean charges of an element differed by 0.01 e in the median, and by about 0.3 e at most, in perchlorates, where our DFT code's match a calculation with all the electrons."}, "notes": ["A Bader charge is not an oxidation state: in a salt it's usually smaller, and in an alloy it also counts how the atoms share the space.", "Our own script averages the atoms' charges, and gives any maximum of the density on a bond between two like atoms of a non-metal or metalloid to those atoms.", "The values leave out spin–orbit coupling.", "The remaining notes are on the crystal's structure and ground state.", "The gap in r²SCAN is typically 20 to 30% too narrow, by our tests."], "values": {"mean_charges_e": {"Ba": 1.72, "Sn": 2.56, "Te": 3.4, "O": -1.28}, "mean_basin_volumes_Å3": {"Ba": 26.2, "Sn": 10.2, "Te": 8.7, "O": 16.3}}, "structure": {"cell": {"a": 5.352, "c": 5.778}, "sites": [["Ba", "1a", 0, 0, 0], ["Sn", "1d", "1/3", "2/3", 0.5], ["Te", "1f", "2/3", "1/3", 0.5], ["O", "6l", 0.3922, 0.0184, 0.6927]], "relaxed_in": "r²SCAN", "starting_structure": "a calculated one, made by putting other elements into a structure from the Materials Project or the Crystallography Open Database and relaxing it with the learned potential PET-OMat"}, "ground_state": {"method": "r²SCAN", "program": "our DFT code", "energy_above_hull_meV_per_atom": 0, "magnetic_order": "none"}, "run_times": {"this_property": ["Our DFT code, r²SCAN single point with Bader charges (9 atoms, 7×7×7 k-mesh): 13 s on 4 vCPUs (AMD EPYC)."]}}